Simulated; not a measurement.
{"formula": "Cs2Cd3SiAs4", "space_group": "C222", "property": "spin–orbit splittings at the band edges", "method": {"name": "r²SCAN with spin–orbit coupling", "program": "dft", "known_error": "In our tests on 11 semiconductors with no atom heavier than tellurium, r²SCAN's split-off energies were typically 5% under the measured ones (in Carrier and Wei, arXiv:cond-mat/0403409), while its gaps are usually too narrow, and its spin splittings have had only one test against measurement (Sakano et al., arXiv:1205.3005)."}, "notes": ["The bands, and so the gap, were made self-consistent with spin–orbit coupling, with no atom moved.", "Coordinates of k are in the reciprocal axes of the conventional cell."], "caution": "The crystal's structure or ground state is in some doubt; see the notes after the results.", "values": {"r²SCAN_gap_without_the_coupling_eV": 0.66, "r²SCAN_gap_with_the_coupling_eV": 0.65, "valence_top_at": "near k = (0.5, 0, 0.5)", "conduction_bottom_at": "Γ", "valence_spin_splitting_meV": 13, "conduction_spin_splitting_meV": 0, "conduction_spin_splitting_coefficient_α_eV_Å": 0.08}, "structure": {"cell": {"a": 6.192, "b": 14.949, "c": 6.134}, "sites": [["Cs", "4k", 0.25, 0.25, 0.2304], ["Cd", "2a", 0, 0, 0], ["Cd", "2b", 0, 0.5, 0], ["Cd", "2c", 0.5, 0, 0.5], ["Si", "2d", 0, 0, 0.5], ["As", "8l", 0.2176, 0.104, 0.716]], "relaxed_in": "r²SCAN+rVV10", "starting_structure": "a calculated one, made by putting other elements into a structure from the Materials Project or the Crystallography Open Database and relaxing it with the learned potential PET-OMat"}, "ground_state": {"method": "r²SCAN+rVV10", "program": "dft", "energy_above_hull_meV_per_atom": 16, "magnetic_order": "none"}, "notes_on_the_results": {"notes": ["Without the coupling, neither edge is a threefold level that lies clear of the other bands, so no split-off energy is given.", "Spins at the valence edge: the band's two branches lie 13 meV apart, with their spins along [1 0 0]. The edge is a valley away from the k-points at which time reversal makes them meet, so it has no linear coefficient. Of such points the band comes nearest to the edge at the zone-boundary point k = (0.5, 0.5, 0.5), 7.9 meV lower, near which its branches part by 2αk, with α of 0.06 eV Å along [1 1 0] and under 0.05 across it.", "Spins at the conduction edge: the band's two branches lie within 1 meV of each other. Near Γ they part by 2αk, with a linear coefficient α of 0.08 eV Å along [0 0 1], 0.07 along [1 0 0], and next to nothing at right angles to both. The spins turn the opposite way to k as k goes round the point, in Dresselhaus's pattern. Their component along any one axis makes up at most 59% of their squared length, with each direction of k weighted by its splitting squared. Rashba's pattern makes up 0% of the spins' squared length, with the same weights.", "The remaining notes are on the crystal's structure and ground state.", "At its size, the gap in r²SCAN+rVV10 is typically 20 to 40% too narrow, by our tests, and can be under half the real one."]}, "run_times": {"this_property": ["r²SCAN single point, 2 runs (10 atoms): 15 s (36 k-points) and 40 s (144 k-points) on 4 vCPUs (Intel Xeon).", "r²SCAN single point with band energies (10 atoms, 90 k-points, bands at 97 k-points): 28 s on 16 vCPUs (Intel Xeon).", "r²SCAN single point with band energies (10 atoms, 90 k-points, bands at 14 k-points): 36 s on 4 vCPUs (Intel Xeon).", "r²SCAN+SOC single point with band energies (10 atoms, 75 k-points, with a search for the band edges over many further k-points): 74 s on 16 vCPUs (Intel Xeon).", "Together these used 33 vCPU-minutes."]}}